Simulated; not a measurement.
{"formula": "TaRu3", "space_group": "P6_3/mmc", "property": "optical response and colour of a metal", "method": {"name": "r²SCAN", "program": "dft", "known_error": "In our tests on 21 metals, its reflectance near 633 nm missed the measured one by 4 percentage points in the median, but by 19 to 28 in copper, TiN and AuAl₂, and in an earlier test by 38 in VN."}, "notes": ["The spectrum is that of independent particles, without local fields or spin–orbit coupling. The free electrons' damping isn't calculated, but taken as 0.1 eV. The transitions between bands are smeared by 0.1 eV, and their lifetimes, which would smooth peaks and dips, are left out.", "A reflectance is a flat surface's at normal incidence, and the colour is that of its mirror reflection in daylight. They and ε are means over polarisations. The film is free-standing and has that mean ε, and the sunlight is AM1.5G. The sphere is far smaller than the wavelength, and a value for a range is a mean over photon energy. The dip is the lowest clear local minimum from 390 to 750 nm, and its place is only rough.", "The lowest plasmon is taken as the first energy at which ε₁ rises through zero with an ε₂ under 2, or under 5 if that zero is sharp. The strongest peak of energy loss can lie far higher. Over 8 eV ε₁ often grazes zero, so the plasmon can be many eV wide, and another zero could have counted. Its energy hasn't been tested against measurement."], "caution": "The crystal's structure or ground state is in some doubt; see the notes after the results.", "values": {"unscreened_plasma_energy_of_free_electrons_eV": 5.14, "least_unscreened_plasma_energy_over_polarisations_eV": 4.46, "polarisation_of_plasmon_and_onset": "along c", "lowest_plasmon_eV": 11.41, "interband_onset_eV": null, "reflectance_percent": {"450 nm": 60, "550 nm": 61, "633 nm": 65, "650 nm": 65}, "permittivity_at_633_nm": {"ε1": -2.4, "ε2": 38}, "dip_in_reflectance": {"wavelength_nm": 480, "reflectance_percent": 58}, "interband_ε2": {"0.5 eV": 92, "0.75 eV": 68, "1 eV": 52, "1.25 eV": 45, "1.5 eV": 44, "2 eV": 36, "3 eV": 28, "5 eV": 13}, "plasmonic_quality_−ε1/ε2_at_633_nm": 0.06, "colour_CIELAB": {"L*": 83, "a*": 2, "b*": 2, "C*": 2}, "sunlight_absorbed_by_an_opaque_piece_percent": 34, "daylight_through_a_10_nm_film_percent": 12, "width_of_hyperbolic_range_eV": 0.0, "absorption_of_a_small_sphere_in_water_um2_per_um3": {"400 to 700 nm": 8.3, "700 to 1350 nm": 2.9}, "mean_interband_ε2_from_800_to_2500_nm": 57}, "structure": {"cell": {"a": 5.554, "c": 4.35}, "sites": [["Ta", "2c", "1/3", "2/3", 0.25], ["Ru", "6h", 0.8336, 0.6672, 0.25]], "relaxed_in": "r²SCAN", "starting_structure": "a calculated one from the Materials Project"}, "ground_state": {"method": "r²SCAN", "program": "dft", "energy_above_hull_meV_per_atom": 76, "magnetic_order": "none"}, "notes_on_the_results": {"notes": ["The free electrons' plasma energy is 5.14 eV (4.5 across c and 6.3 along c). The plasmon is given for light polarised along c, where the crystal conducts best. That polarisation's ε₁ first rises through zero at 2.12 eV, but with an ε₂ of 22 that is too damped to count as a plasmon. The lowest zero that is sharp, or has little loss, is the plasmon at 11.41 eV.", "For light polarised along c, the ε₂ of the transitions between bands is already over 1 at 0.3 eV, the lowest energy that is looked at, so no onset is given. A clear window, in which it stays under 1 just above the plasmon, is looked for only where the plasmon lies under 5 eV.", "At 633 nm, by axis, ε is 0.71 + 44i across c and −8.6 + 26i along c.", "The absorption of a small sphere of it in water has no strong, clear peak between 0.5 and 5 eV, but rises to 33 μm² per μm³ by 5 eV. The sphere's plasmon needs ε₁ near −3.5 and a small ε₂.", "From 1.00 eV to 1.97 eV, ε₁ is negative for one polarisation and positive for another, and that is the widest of several such stretches. But to count as hyperbolic it has to be larger in size than ε₂ in both, and no such range is 0.05 eV wide. Within that stretch it comes nearest at 1.28 eV, where ε is 12 + 48i across c and −20 + 44i along c.", "The remaining notes are on the crystal's structure and ground state.", "Another structure of this formula, one from the Materials Project in space group Pm-3m, lies 11 meV per atom below the crystal."]}, "run_times": {"this_property": ["r²SCAN single point with independent-particle optics (8 atoms, 640 k-points, 77 empty bands): 15 min on 4 vCPUs (AMD EPYC)."]}}